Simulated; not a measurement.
{"formula": "Sc5Sn3", "space_group": "P6_3/mcm", "property": "relaxed structure and ground state", "method": {"name": "HSEsol", "program": "dft", "in_general": "The crystal is relaxed with density functional theory in a plane-wave PAW code, using HSEsol, a hybrid of PBEsol with a quarter of exact exchange at short range, with spin. DFT starts from a learned potential's guess (PET-MAD or PET-OMat) where that lies near the starting structure, and from the starting structure too where the guess goes far. A few collinear magnetic orders are tried wherever a moment survives, and the relaxation keeps the starting symmetry unless such an order lowers it. All this is at 0 K, for perfectly ordered crystals, without zero-point energy, spin–orbit coupling, a Hubbard U or long-range dispersion forces. Here r²SCAN relaxes each crystal first and searches its magnetic orders. HSEsol then relaxes it again on a coarser k-mesh, and its energy is corrected to the usual mesh by the change that r²SCAN shows between the two. In HSE06, where we tested it, that leaves an error of about 2 meV per atom in an insulator, and up to 20 in a metal. Where both functionals give a crystal no moments and a gap of over 0.15 eV, and r²SCAN shows that the coarser mesh displaces its structure, that is corrected in the same way.", "caveats": ["HSEsol keeps HSE06's screening length, which HSE06's authors chose partly by its agreement with 13 solids' measured band gaps."]}, "notes": ["HSEsol began from r²SCAN's result, and ran on a coarser k-mesh. Its energy is corrected to the usual mesh by the change that r²SCAN shows between the two, which in a metal leaves it uncertain by 5 to 20 meV per atom."], "structure": {"cell": {"a": 8.338, "c": 6.025}, "sites": [["Sc", "4d", "1/3", "2/3", 0], ["Sc", "6g", 0.2366, 0, 0.25], ["Sn", "6g", 0.6056, 0, 0.25]], "relaxed_in": "HSEsol", "starting_structure": "a measured one from the Crystallography Open Database", "before_relaxation": {"space_group": "P6_3/mcm", "cell": {"a": 8.35, "c": 6.055}, "sites": [["Sc", "4d", "1/3", "2/3", 0], ["Sc", "6g", 0.2376, 0, 0.25], ["Sn", "6g", 0.6049, 0, 0.25]]}}, "values": {"volume_Å3_per_atom": 22.67, "density_g_per_cm3": 5.32, "formation_energy_eV_per_atom": -0.803, "band_gap_eV": 0.0, "magnetic_order": "none"}, "measured": ["Measured at an unlisted temperature: a = 8.350 Å and c = 6.055 Å (Derkach et al., Zeitschrift für Kristallographie - New Crystal Structures 212, 290, 1997; COD 8104090). The relaxed volume is 0.8% smaller. In the measured cell, the relaxed fractional coordinates put every atom within 0.01 Å of its measured place."], "notes_on_the_results": {"notes": ["Relaxed Sc₅Sn₃: space group P6_3/mcm, 16 atoms in the primitive cell, 22.67 Å³ per atom, 5.32 g/cm³", "Neighbours: Sc1 has 6 Sn at 2.97 Å and 8 Sc (2 at 3.01 and 6 at 3.59 Å). Sc2 has 5 Sn (2 at 2.87, 1 at 3.08 and 2 at 3.29 Å) and 10 Sc (2 at 3.42, 4 at 3.59 and 4 at 3.60 Å). Sn has 9 Sc at 2.87 to 3.29 Å and 2 Sn at 3.49 Å.", "Formation energy: −0.803 eV per atom, from hcp Sc (space group P6_3/mmc, ferromagnetic in the lowest state that our search found in HSEsol, unlike the real metal) and grey Sn (space group Fd-3m).", "Magnetism: no moments. No lower state with moments came from a search in r²SCAN.", "r²SCAN had relaxed the crystal to 23.41 Å³ per atom.", "Band gap (HSEsol): none, so it is a metal."]}, "run_times": {"this_calculation": ["r²SCAN single point, 10 runs (16 atoms): from 11 s (36 k-points) to 85 s (150 k-points, spin-polarised, light settings) on 4 vCPUs, summing to 5.5 min.", "r²SCAN single point, 6 runs (16 atoms, spin-polarised): from 20 s to 67 s (both of those: 150 k-points, light settings) on 16 vCPUs, summing to 3.8 min.", "r²SCAN relaxation (16 atoms, 150 k-points, 5 steps): 12 s on 16 vCPUs (AMD EPYC).", "HSEsol relaxation (16 atoms, 36 k-points, 5 steps): 4.1 min on 16 vCPUs (AMD EPYC).", "Together these used 2.5 vCPU-hours."]}}